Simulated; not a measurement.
{"formula": "Hf5Sn3", "space_group": "P6_3/mcm", "property": "relaxed structure and ground state", "method": {"name": "BEEF-vdW", "program": "VASP 6.6.1", "in_general": "The crystal is relaxed with density functional theory in VASP, a plane-wave PAW code, using BEEF-vdW, a nonlocal van der Waals functional that was trained on molecules, solids and surfaces, with spin. DFT starts from a learned potential's guess (PET-MAD or PET-OMat) where that lies near the starting structure, and from the starting structure too where the guess goes far. A few collinear magnetic orders are tried wherever a moment survives, and the relaxation keeps the starting symmetry unless such an order lowers it. All this is at 0 K, for perfectly ordered crystals, without zero-point energy, spin–orbit coupling or a Hubbard U. VASP gives the energies, forces and stresses, and our own optimiser moves the atoms and the cell, with the stress corrected for the finite cutoff."}, "values": {"volume_Å3_per_atom": 22.14, "density_g_per_cm3": 11.7, "formation_energy_eV_per_atom": -0.323, "band_gap_eV": 0.0, "magnetic_order": "none"}, "structure": {"cell": {"a": 8.448, "c": 5.733}, "sites": [["Hf", "4d", "1/3", "2/3", 0], ["Hf", "6g", 0.2434, 0, 0.25], ["Sn", "6g", 0.6062, 0, 0.25]], "relaxed_in": "BEEF-vdW", "starting_structure": "a measured one from the Crystallography Open Database", "before_relaxation": {"space_group": "P6_3/mcm", "cell": {"a": 8.376, "c": 5.737}, "sites": [["Hf", "4d", "1/3", "2/3", 0], ["Hf", "6g", 0.24, 0, 0.25], ["Sn", "6g", 0.615, 0, 0.25]]}}, "measured": ["Measured at an unlisted temperature: a = 8.376 Å and c = 5.737 Å (Monatshefte für Chemie 91, 1174, 1960; COD 1523285). The relaxed volume is 1.7% larger. In the measured cell, the relaxed fractional coordinates put every atom within 0.08 Å of its measured place."], "notes_on_the_results": {"notes": ["Relaxed Hf₅Sn₃: space group P6_3/mcm, 16 atoms in the primitive cell, 22.14 Å³ per atom, 11.70 g/cm³", "Neighbours: Hf1 has 8 Hf (2 at 2.87 and 6 at 3.56 Å) and 6 Sn at 2.97 Å. Hf2 has 5 Sn (2 at 2.91, 1 at 3.06 and 2 at 3.14 Å) and 10 Hf (4 at 3.53 and 6 at 3.56 Å). Sn has 9 Hf at 2.91 to 3.14 Å and 2 Sn at 3.38 Å.", "Formation energy: −0.323 eV per atom, from hcp Hf (space group P6_3/mmc) and grey Sn (space group Fd-3m).", "Magnetism: no moments. No lower state came from starting with parallel spins.", "Band gap (BEEF-vdW): none, so it is a metal. The density of states at the Fermi level, averaged over about 0.1 eV, is 0.52 per eV per atom."]}, "run_times": {"this_calculation": ["VASP, BEEF-vdW single point, 4 runs (16 atoms): from 69 s (96 k-points, light settings) to 3.0 min (36 k-points, spin-polarised, light settings) on 32 vCPUs, summing to 8.8 min.", "The learned potential PET-OMat, finite-difference Hessian to precondition DFT's relaxation (16 atoms): 11 s on 4 vCPUs (AMD EPYC).", "VASP, BEEF-vdW relaxation (16 atoms, 80 k-points, 5 steps): 13 min on 32 vCPUs (Intel Xeon).", "VASP, BEEF-vdW single point with band energies (16 atoms, 175 k-points, bands at 64 k-points): 8.3 min on 32 vCPUs (AMD EPYC).", "Together these used 16 vCPU-hours."]}}